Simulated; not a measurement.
{"formula": "La4Te3", "space_group": "I-43d", "property": "orbital make-up of the electronic states", "method": {"name": "r²SCAN+rVV10, with Löwdin's projections of the states", "program": "our DFT code", "known_error": "In our tests on 61 crystals, our DFT code and VASP agreed within 0.05 eV on a centre and 1 point on a share nine times in ten, but another choice of orbitals often changes a share by 10 to 60% of itself, and typically moves a centre by 0.1 eV, or by 0.3 for an early metal's d and 0.7 for a metal's p."}, "notes": ["Our DFT code projects the states on free atoms' orbitals, made orthogonal by Löwdin's method, and our own script averages over energy, so counts and shares are approximate.", "A shell's centre is the mean energy of the middle 80% of its filled states, over all its element's atoms, and its marks are the means around their 10% and 90% points. Its count includes its share of the bonds, so a formally empty shell has one too.", "Energies are from the Fermi level, and states are counted down to −12 eV, or −17 for La 5d, Te 5s and Te 5p. A shell may have gaps between its marks, so its centre is a mean and needn't be a level. Weight in a distant band can pull a mark far out, and the centre too.", "Densities of states are of both spins, and are converged to about 5%, except beside narrow peaks and in dips. Those at the Fermi level are averaged over about 0.1 eV, so beside a steep edge they take in its tail.", "The rest of the states lies in shells that aren't named, such as most elements' outer s, or in no orbital, as between the atoms. Most metals' empty p shells aren't projected on, so their neighbours' counts and shares take in part of that weight.", "The d shell of La is wide enough to take in part of the neighbours' states, so its weight in the filled states and at the Fermi level can be too high.", "The f shell of La is empty in the free atom, so its count is mixed in from other states, and its weight in the filled states and at the Fermi level depends much on the projection.", "These states are calculated without spin–orbit coupling, which would split Te 5p."], "structure": {"cell": {"a": 9.591}, "sites": [["La", "16c", 0.0713, 0.0713, 0.0713], ["Te", "12a", 0.375, 0, 0.25]], "relaxed_in": "r²SCAN+rVV10", "starting_structure": "a calculated one from the Alexandria database"}, "values": {"filled_shells": {"La 5d": {"electrons_per_atom": 2.4, "centre_eV": -2.31, "lower_mark_eV": null, "upper_mark_eV": -0.3}, "La 4f": {"electrons_per_atom": 0.2, "centre_eV": -2.02, "lower_mark_eV": -4.3, "upper_mark_eV": -0.2}, "Te 5s": {"electrons_per_atom": 1.5, "centre_eV": -12.24, "lower_mark_eV": -12.4, "upper_mark_eV": -12.1}, "Te 5p": {"electrons_per_atom": 4.2, "centre_eV": -4.08, "lower_mark_eV": -5.0, "upper_mark_eV": -3.4}}, "states_at_the_fermi_level_per_eV_per_atom": 0.33, "mean_states_per_eV_per_atom_in_ranges_from_the_fermi_level": {"−1.5 to 0 eV": 0.57, "−0.3 to 0 eV": 0.48, "0 to 0.3 eV": 0.82, "0 to 1.5 eV": 1.8}, "shares_at_the_fermi_level_percent": {"La 5d": 77, "La 4f": 11, "Te 5p": 5, "the rest": 7}, "states_at_the_fermi_level_per_eV_per_atom_of_its_element": {"La 5d": 0.45, "La 4f": 0.061, "Te 5s": 0.004, "Te 5p": 0.036}}, "ground_state": {"method": "r²SCAN+rVV10", "program": "our DFT code", "energy_above_hull_meV_per_atom": 31, "magnetic_order": "none"}, "notes_on_the_results": {"notes": ["Part of La 5d lies far down, among the s bands, which pull its lower mark down to −7.1 eV, so that isn't given as a value.", "Within 1.5 eV of the Fermi level the density of states, per eV and atom and averaged over about 0.1 eV, is highest (5.74) at the upper end of that range. Unaveraged, it is under 0.002, as in a gap or a very light band, from about −2.96 to −1.21 eV."]}, "run_times": {"this_property": ["Our DFT code, r²SCAN+rVV10 single point with density of states (14 atoms, 6×6×6 k-mesh, 10×10×10 k-mesh for the density of states): 40 s on 16 vCPUs (AMD EPYC)."]}}